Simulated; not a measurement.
{"material": "amorphous Si₇₂Al₁₅Zr₁₃ oxynitride with 54% N", "family": "silicate glasses and oxynitrides", "design": {"base": "Si", "second": "Zr", "second_percent": 13, "third": "Al", "third_percent": 15, "fourth": null, "fourth_percent": 0, "nitrogen": 54}, "nominal_atomic_percent": {"Al": 5.96, "N": 32.54, "O": 27.72, "Si": 28.62, "Zr": 5.17}, "method": "One cell of this glass, which learned potentials quenched from the melt and DFT then relaxed. One cell's values scatter about the glass's. Springs kept the hot anions from pairing. So fast a quench leaves more disorder than a real glass has, and the composition may really crystallise or unmix. VASP then calculated the cells in r²SCAN+rVV10 at one k-point, without spin. A cell counts as relaxed if no force is over 0.15 eV/Å. A learned potential proposes how the ions follow a strain or a field, and directions in which it slides are pinned. That can leave one cell's modulus a fifth too high. The moduli are Voigt's averages, an upper bound. Neighbours are counted within 1.32 times the cation's usual distance to its three nearest anions, and their means are over the cations. The mean bond length averages each kind of bond's median. The formation energy is from the elements' crystals and molecules, whose runs had their own cutoff and k-meshes, with no correction. The electrons' responses are plain r²SCAN's. The spectrum is of independent electrons on a finer mesh, with the empty bands raised by HSE06's shift. Tauc's line is fitted where α is 30,000 to 200,000 per cm, and no gap is given where it ends well below the cells' lowest transitions. The index is at 633 nm, from ε∞ in a finite field, with that spectrum's dispersion.", "check_against_measurements": {"summary": "Against measurements on dense films and bulk glasses of oxides and oxynitrides, this method's mean error, and its root-mean-square error in a change, were: density 1% low and 5% (45 cases); Young's modulus 18% low and 21% (29 cases); index 1% high and 3% (34 cases); dielectric constant κ 3% low and 37% (76 cases); Tauc gap 13% low and 23% (31 cases, and 1 with no value). Over amorphous materials of all sorts, they were 1% high and 2% for 50 bond lengths, and 1% high and 13% for 53 coordination numbers. No formation energy or thermal conductivity was compared.", "properties": {"density": {"bar": "met", "least_change_taken_as_resolved": "12%"}, "Young's modulus": {"bar": "missed, with an error in a change of 21% (23% among films), against a bar of 11% and 64% for predicting no change", "least_change_taken_as_resolved": "26%"}, "refractive index": {"bar": "missed, with an error in a change of 4.1% among films, against a bar of 3.5% and 19% for predicting no change", "least_change_taken_as_resolved": "7%"}, "dielectric constant κ": {"bar": "missed, with an error in a change of 37% (45% among films), against a bar of 15% and 90% for predicting no change", "least_change_taken_as_resolved": "57%"}, "Tauc gap": {"bar": "missed, with an error in a change of 23%, against a bar of 9% and 39% for predicting no change", "least_change_taken_as_resolved": "26%"}, "mean bond length": {"bar": "missed, with an error in a change of 2.7% among films, against a bar of 2% and 22% for predicting no change", "least_change_taken_as_resolved": "4%"}, "mean coordination number": {"bar": "missed, with an error in a change of 13% (15% among films), against a bar of 10% and 69% for predicting no change", "least_change_taken_as_resolved": "17%"}}}, "atoms_in_the_cell": {"Al": 6, "N": 32, "O": 27, "Si": 28, "Zr": 5}, "density_g_per_cm3": 3.315, "youngs_modulus_gpa": 166.998, "mean_coordination": 4.231, "mean_bond_length_angstrom": 1.798, "formation_energy_ev_per_atom": -1.99, "static_dielectric_constant": 9.584, "refractive_index": 1.945, "tauc_gap_ev": 3.652, "bulk_modulus_gpa": 119.7, "shear_modulus_gpa": 65.878, "electronic_dielectric_constant": 3.671, "hse06_gap_between_levels_at_gamma_ev": 4.1, "failures": [], "structure_from_the_learned_potential": {"cubic_cell_side_angstrom": 10.479, "positions_angstrom": {"Al": [[5.581, 3.132, 7.836], [2.116, 6.388, 2.415], [8.997, 3.979, 5.051], [2.285, 0.931, 7.263], [8.431, 9.151, 10.417], [6.578, 8.421, 5.643]], "N": [[7.876, 9.773, 1.849], [8.013, 0.491, 9.972], [9.496, 7.92, 7.545], [10.325, 8.913, 10.379], [1.38, 6.701, 8.826], [3.892, 6.653, 2.699], [6.359, 1.853, 1.386], [1.704, 0.181, 1.215], [9.148, 1.421, 2.141], [8.795, 5.804, 8.693], [1.208, 6.7, 3.981], [7.141, 8.083, 9.427], [10.179, 2.538, 5.644], [10.141, 3.845, 3.503], [8.611, 2.983, 8.8], [10.358, 5.633, 6.348], [7.136, 8.223, 3.941], [4.72, 3.69, 6.354], [5.072, 4.365, 1.725], [2.782, 5.632, 6.56], [2.17, 8.266, 6.925], [7.029, 4.539, 0.03], [0.546, 4.384, 9.084], [1.994, 4.056, 4.905], [6.28, 1.478, 8.039], [0.074, 9.219, 2.781], [7.336, 7.017, 6.647], [4.527, 7.056, 8.164], [5.513, 5.252, 4.497], [4.992, 9.883, 9.097], [3.905, 0.258, 6.637], [4.684, 7.377, 0.173]], "O": [[0.374, 1.773, 9.867], [2.756, 9.92, 3.727], [4.998, 3.169, 9.466], [7.354, 3.425, 5.492], [9.695, 3.619, 0.763], [6.687, 6.26, 2.366], [9.636, 8.042, 5.018], [8.407, 5.82, 4.686], [6.478, 4.691, 7.996], [2.253, 8.111, 1.499], [6.477, 9.773, 6.644], [4.875, 7.853, 5.517], [3.08, 1.81, 10.192], [9.243, 6.979, 2.614], [1.86, 0.072, 8.826], [3.15, 4.881, 9.663], [5.3, 2.577, 3.963], [9.22, 0.207, 4.628], [1.44, 5.548, 1.071], [2.414, 2.666, 7.232], [1.558, 1.752, 3.51], [3.939, 1.216, 2.212], [0.826, 0.204, 6.459], [8.897, 0.704, 7.313], [6.11, 0.22, 3.61], [7.766, 3.713, 2.541], [5.076, 9.088, 2.059]], "Si": [[2.815, 6.922, 7.734], [5.831, 3.674, 4.993], [6.605, 3.708, 1.397], [9.304, 3.167, 2.256], [9.081, 6.9, 6.037], [4.035, 7.91, 1.592], [6.509, 9.306, 2.837], [5.219, 5.617, 2.885], [1.662, 5.349, 9.975], [0.873, 9.162, 1.232], [10.439, 5.708, 8.14], [5.402, 1.464, 2.857], [10.348, 7.713, 3.61], [7.785, 4.485, 9.041], [1.73, 0.975, 10.193], [7.829, 6.742, 3.392], [9.313, 10.413, 3.029], [2.984, 3.862, 6.322], [2.454, 0.651, 2.712], [9.875, 0.93, 6.003], [1.405, 5.648, 5.36], [5.377, 0.062, 7.513], [7.979, 1.381, 8.487], [7.85, 0.908, 1.116], [5.336, 8.207, 9.318], [0.805, 2.937, 4.372], [8.046, 7.311, 8.238], [10.071, 3.16, 9.733]], "Zr": [[3.323, 9.14, 5.498], [5.354, 5.982, 6.503], [0.654, 8.815, 8.291], [4.99, 5.274, 10.241], [4.965, 1.296, 10.12]]}}, "structure_relaxed_by_dft": {"cubic_cell_side_angstrom": 10.46, "positions_angstrom": {"Al": [[5.553, 3.137, 7.876], [2.128, 6.341, 2.401], [8.962, 3.944, 4.997], [2.271, 0.922, 7.244], [8.413, 9.131, 10.389], [6.557, 8.411, 5.639]], "N": [[7.878, 9.764, 1.847], [8.0, 0.486, 9.952], [9.453, 7.914, 7.523], [10.301, 8.895, 10.346], [1.378, 6.696, 8.815], [3.9, 6.64, 2.692], [6.373, 1.859, 1.406], [1.717, 0.168, 1.189], [9.156, 1.43, 2.142], [8.779, 5.801, 8.689], [1.219, 6.681, 3.961], [7.113, 8.079, 9.417], [10.155, 2.527, 5.6], [10.156, 3.866, 3.478], [8.567, 2.987, 8.8], [10.363, 5.65, 6.346], [7.135, 8.206, 3.938], [4.697, 3.677, 6.383], [5.062, 4.326, 1.781], [2.78, 5.631, 6.552], [2.144, 8.256, 6.906], [6.985, 4.581, 0.052], [0.547, 4.367, 9.047], [2.003, 4.05, 4.9], [6.245, 1.482, 8.042], [0.085, 9.21, 2.775], [7.311, 7.001, 6.631], [4.516, 7.098, 8.122], [5.493, 5.231, 4.527], [4.956, 9.887, 9.122], [3.889, 0.248, 6.624], [4.632, 7.353, 0.148]], "O": [[0.333, 1.742, 9.836], [2.795, 9.909, 3.681], [5.027, 3.16, 9.529], [7.332, 3.382, 5.462], [9.674, 3.625, 0.743], [6.677, 6.227, 2.387], [9.63, 8.019, 5.005], [8.399, 5.792, 4.681], [6.466, 4.686, 7.983], [2.236, 8.071, 1.493], [6.455, 9.734, 6.681], [4.856, 7.857, 5.475], [3.027, 1.876, 10.153], [9.239, 6.963, 2.601], [1.865, 0.066, 8.805], [3.181, 4.872, 9.441], [5.227, 2.554, 3.988], [9.178, 0.188, 4.627], [1.601, 5.435, 1.03], [2.383, 2.655, 7.228], [1.592, 1.765, 3.475], [3.964, 1.215, 2.138], [0.804, 0.192, 6.452], [8.863, 0.715, 7.299], [6.085, 0.209, 3.611], [7.776, 3.719, 2.551], [5.096, 9.066, 2.013]], "Si": [[2.806, 6.923, 7.724], [5.797, 3.643, 5.018], [6.613, 3.713, 1.414], [9.317, 3.177, 2.246], [9.068, 6.882, 6.028], [4.024, 7.893, 1.582], [6.511, 9.284, 2.831], [5.212, 5.603, 2.922], [1.705, 5.306, 9.893], [0.87, 9.134, 1.218], [10.419, 5.712, 8.128], [5.407, 1.47, 2.856], [10.346, 7.702, 3.598], [7.758, 4.497, 9.05], [1.714, 0.981, 10.158], [7.831, 6.729, 3.393], [9.301, 10.397, 3.023], [2.967, 3.858, 6.331], [2.468, 0.654, 2.67], [9.84, 0.932, 5.986], [1.411, 5.644, 5.35], [5.347, 0.067, 7.524], [7.938, 1.385, 8.475], [7.858, 0.916, 1.112], [5.314, 8.205, 9.3], [0.821, 2.939, 4.349], [8.014, 7.301, 8.226], [10.045, 3.149, 9.694]], "Zr": [[3.311, 9.121, 5.475], [5.334, 5.964, 6.52], [0.626, 8.822, 8.252], [4.913, 5.241, 10.332], [4.911, 1.299, 10.176]]}}, "run_times": ["melt and quench on the learned potential PET-MAD-S 1.6 (with VASP's single points, to correct its pressure), 6 runs (96 to 98 atoms): 6,104 to 6,885 s each on 4 vCPUs (AMD EPYC).", "r²SCAN+rVV10 relaxation in VASP, 6 runs (96 to 98 atoms): 365 to 598 s each on 16 vCPUs (AMD EPYC, Intel Xeon).", "r²SCAN response to a field in VASP, 4 runs (98 atoms): 680 to 1,294 s each on 16 vCPUs (AMD EPYC, Intel Xeon).", "r²SCAN+rVV10 force constants in VASP, 4 runs (98 atoms): 328 to 617 s each on 16 vCPUs (AMD EPYC, Intel Xeon).", "r²SCAN+rVV10 elastic constants in VASP, 6 runs (96 to 98 atoms): 559 to 856 s each on 16 vCPUs (AMD EPYC).", "HSE06 levels in VASP, 4 runs (98 atoms): 106 to 182 s each on 16 vCPUs (AMD EPYC).", "r²SCAN optical spectrum in VASP, 4 runs (98 atoms): 674 to 877 s each on 16 vCPUs (AMD EPYC)."]}